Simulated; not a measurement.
{"material": "amorphous SiO₂/largely crystalline HfO₂ with an oxide layer of 75% V and 25% W", "family": "dipole layers between amorphous silica and largely crystalline hafnia", "design": {"dopant": "W", "codopant": "V", "share": 75}, "added_cations_1e14_per_cm2": {"V": 5.44, "W": 1.81}, "method": "Learned potentials made this structure. NEP89 quenched the two films, and PET-MAD relaxed them, and then, with every mass set to 25 u, melted the middle of the stack at 5000 K, held it at 3200 K for 4.5 ps, cooled it to 1400 K in 9 ps and then to 100 K, and relaxed it. r²SCAN at 500 eV (PAW, Γ point, dipole correction) then relaxed it for up to 12 steps, towards 0.12 eV/Å. Atoms tagged 0 stayed where the potentials put them, and those tagged 2 moved as one body. The undoped stacks' and crystalline oxides' values were calculated beforehand in the DFT code, with the same PAW files. A threshold shift is the vacuum step of a blank, which is the same stack with a layer of HfO₂, less this stack's.", "check_against_measurements": "This method missed its check: for six elements, differences between mean shifts were 0.32 V off, where 0.25 was allowed and predicting no change gives 0.44. That supports a large change's direction, and not its size. The other quantities are unchecked. No measured shift was compared for V. No measured shift was compared for W.", "limits": "There is no silicon channel, gate metal or fixed charge, and the layer was put at the interface by hand. The potentials have no explicit long-range electrostatics. PET-MAD's energies favour large dipoles more than r²SCAN's do, so it probably exaggerates differences between layers. The slab's free faces can set its gap. The melt's height is fixed by an assumed volume for each oxide, which the added thickness mostly repeats.", "note": "This is one small glass. Its step scatters from glass to glass by 0.6 to 1.2 V, depending on the layer, so only the mean of many is a prediction. A state's shares are as the DFT code divides it among the atoms, and another division would give other shares.", "zero_of_the_shifts": "The blank only adds HfO₂ to HfO₂, which should shift nothing, yet its vacuum step lies 0.26 ± 0.05 V from that of the stack with no layer, for an unknown cause. So the zero of these shifts is unsure by about that much, and those from the blank were mostly more negative than the measured ones. This layer's mean shift is negative from the blank and positive from the stack with no layer, so the calculation doesn't show which way it moves a threshold.", "threshold_shift_of_all_cells_V": {"mean": -0.19, "standard_error": 0.072, "cells": 119, "mean_from_the_stack_with_no_layer": 0.081}, "r2SCAN": {"vacuum_step_hafnia_less_silica_eV": -0.173, "slab_gap_eV": 0.971, "highest_filled_state_shares": {"Si": 0.0, "O": 0.96, "Hf": 0.03, "V": 0.0, "W": 0.0}, "lowest_empty_state_shares": {"Si": 0.01, "O": 0.27, "Hf": 0.01, "V": 0.7, "W": 0.02}, "threshold_shift_V": -1.849, "largest_force_left_eV_per_angstrom": 0.091, "dopants": {"V": {"effective_coordination_number": 3.96, "oxygen_bond_angstrom": 1.72, "share_of_its_oxygens_on_Si": 0.18, "share_of_its_oxygens_on_Hf": 0.64}, "W": {"effective_coordination_number": 4.42, "oxygen_bond_angstrom": 1.833, "share_of_its_oxygens_on_Si": 0.3, "share_of_its_oxygens_on_Hf": 0.5}}, "Si_O_Si_bridges": 43, "oxygens_on_one_Si": 10, "O_O_bonds": 0}, "structure_from_the_learned_potentials": {"cell_angstrom": [10.5, 10.5, 30.0], "elements": "Si O Si O Si O Si Si O O O Si O Si O O O Si O O O O Si O Si O O O O Si O O O O O O Si Si Si Si Si O O O O O Si O O O O O O O O O Si O O O Si Si O O O Si O Si O O Si Si O O Hf Hf O O Hf O Hf O O O O Hf Hf O Hf O Hf O O Hf O O O O O Hf O Hf O O O O Hf O O O O Hf O O Hf O O Hf Hf O O Hf O Hf Hf O Hf O O O Hf O O O Hf O O O O O O Hf Hf O O O V V W O O V W O O O O V O O O V O O O O O V O O O O O", "tags": "01010000111111011111110110011001001011101000011110000010000101001101001012122112212112211222111221112121111122121111221112221212122122122212122211111111111111111111111111111", "positions_angstrom": [[3.743, 9.258, 7.191], [5.036, 4.213, 10.586], [0.996, 9.025, 6.349], [4.652, 1.671, 10.994], [5.669, 6.847, 7.357], [3.729, 0.395, 7.404], [1.188, 6.043, 6.03], [9.689, 3.949, 5.798], [0.069, 7.071, 12.235], [2.584, 7.833, 12.084], [6.955, 2.964, 11.888], [8.727, 0.993, 9.147], [1.272, 7.262, 9.895], [1.409, 3.96, 10.779], [6.398, 7.084, 8.782], [7.32, 5.177, 17.9], [10.429, 6.716, 14.709], [6.3, 4.427, 11.582], [0.259, 4.449, 9.762], [8.874, 9.957, 9.619], [7.201, 5.415, 15.189], [0.701, 2.967, 11.838], [3.985, 4.706, 6.151], [7.315, 0.252, 11.554], [10.359, 2.773, 13.201], [5.349, 4.508, 5.225], [6.988, 3.467, 7.059], [8.875, 1.996, 10.397], [3.495, 10.328, 12.32], [10.188, 5.199, 8.464], [9.614, 4.097, 7.426], [0.018, 0.962, 16.504], [8.946, 6.193, 8.748], [3.477, 3.138, 6.39], [1.957, 5.295, 11.53], [4.702, 2.614, 8.471], [5.653, 5.087, 14.652], [8.224, 9.467, 11.003], [4.254, 2.921, 10.007], [4.295, 1.884, 7.087], [4.304, 1.198, 12.498], [2.595, 9.152, 6.041], [4.532, 5.652, 7.401], [8.241, 4.316, 5.093], [0.747, 9.041, 7.96], [2.648, 3.203, 10.061], [1.472, 6.822, 11.449], [7.78, 7.948, 10.705], [9.876, 9.171, 15.062], [8.18, 1.117, 6.055], [0.695, 7.567, 5.682], [9.844, 1.242, 8.064], [0.072, 10.287, 5.861], [0.232, 5.026, 5.212], [1.665, 9.72, 10.502], [2.716, 5.594, 5.626], [6.854, 4.629, 5.908], [5.634, 1.477, 6.274], [7.288, 1.22, 8.466], [5.814, 4.959, 13.034], [9.772, 1.103, 6.413], [8.0, 1.756, 11.742], [5.046, 8.304, 6.854], [3.22, 8.6, 8.584], [7.308, 5.414, 10.763], [7.652, 6.631, 9.722], [6.85, 6.189, 6.417], [1.71, 8.68, 9.222], [0.929, 5.877, 7.641], [10.278, 2.436, 5.614], [2.209, 9.429, 12.027], [7.044, 1.832, 6.969], [10.03, 4.144, 13.961], [3.014, 3.044, 22.894], [4.32, 3.326, 17.292], [1.766, 6.536, 24.481], [5.869, 4.79, 24.904], [7.838, 9.127, 20.362], [0.03, 7.987, 17.213], [0.619, 4.787, 24.907], [1.766, 3.038, 24.481], [1.795, 1.81, 21.019], [8.264, 3.038, 22.895], [3.564, 2.473, 13.192], [4.55, 4.42, 21.157], [9.678, 8.286, 23.376], [7.016, 3.039, 24.481], [10.131, 2.728, 18.779], [6.546, 1.01, 18.171], [0.621, 8.287, 24.901], [4.428, 8.29, 23.376], [5.543, 10.04, 23.091], [5.74, 2.834, 18.764], [3.359, 7.309, 16.094], [7.015, 1.32, 20.347], [0.621, 1.289, 24.904], [8.263, 6.541, 22.894], [5.473, 10.064, 19.121], [1.601, 4.635, 20.241], [3.857, 8.616, 19.536], [3.062, 4.792, 24.853], [3.375, 5.41, 19.913], [0.292, 6.535, 23.091], [7.972, 2.303, 16.978], [4.071, 7.814, 17.76], [2.521, 7.201, 20.134], [9.598, 9.906, 20.259], [4.839, 8.609, 21.251], [0.294, 3.039, 23.09], [3.012, 10.038, 22.893], [5.71, 6.626, 19.707], [9.678, 4.786, 23.378], [3.178, 2.368, 18.885], [7.289, 4.478, 20.573], [1.136, 10.408, 15.163], [6.521, 10.318, 16.219], [8.313, 1.292, 24.852], [1.765, 10.037, 24.478], [6.307, 10.02, 21.029], [9.792, 1.254, 21.165], [4.567, 1.341, 21.189], [9.679, 1.289, 23.377], [5.87, 1.288, 24.906], [7.014, 6.539, 24.48], [0.219, 3.066, 20.682], [3.063, 8.289, 24.851], [0.256, 6.464, 20.427], [3.062, 1.29, 24.846], [2.663, 10.207, 19.549], [8.31, 4.79, 24.849], [4.428, 4.79, 23.377], [8.575, 0.436, 18.481], [8.314, 8.289, 24.853], [8.262, 10.04, 22.895], [6.022, 3.006, 20.848], [5.542, 3.039, 23.092], [3.013, 6.539, 22.894], [5.871, 8.291, 24.903], [10.312, 8.284, 21.21], [0.29, 10.038, 23.091], [4.788, 1.285, 16.89], [4.43, 1.289, 23.375], [7.016, 10.039, 24.482], [5.542, 6.541, 23.089], [0.429, 6.592, 18.467], [9.789, 4.816, 16.443], [9.392, 1.683, 17.605], [2.472, 2.773, 14.566], [9.657, 8.185, 13.506], [3.799, 5.046, 18.044], [8.089, 7.574, 13.632], [8.224, 5.651, 16.549], [4.964, 0.12, 15.388], [0.901, 1.896, 14.176], [2.595, 2.964, 16.23], [9.053, 1.844, 12.98], [4.354, 8.965, 15.241], [0.496, 5.228, 15.181], [5.407, 0.789, 13.699], [9.863, 4.784, 21.255], [1.932, 4.313, 14.195], [7.205, 5.876, 19.601], [10.482, 9.306, 18.568], [8.646, 6.682, 19.806], [1.713, 8.696, 16.176], [4.639, 6.272, 15.021], [8.611, 7.266, 16.763], [3.075, 1.275, 20.131], [5.176, 3.788, 15.502], [9.332, 9.441, 12.19], [3.026, 0.675, 15.118], [1.171, 9.649, 13.258], [1.796, 5.902, 16.108]]}, "structure_after_r2SCAN": {"cell_angstrom": [10.5, 10.5, 30.0], "elements": "Si O Si O Si O Si Si O O O Si O Si O O O Si O O O O Si O Si O O O O Si O O O O O O Si Si Si Si Si O O O O O Si O O O O O O O O O Si O O O Si Si O O O Si O Si O O Si Si O O Hf Hf O O Hf O Hf O O O O Hf Hf O Hf O Hf O O Hf O O O O O Hf O Hf O O O O Hf O O O O Hf O O Hf O O Hf Hf O O Hf O Hf Hf O Hf O O O Hf O O O Hf O O O O O O Hf Hf O O O V V W O O V W O O O O V O O O V O O O O O V O O O O O", "tags": "01010000111111011111110110011001001011101000011110000010000101001101001012122112212112211222111221112121111122121111221112221212122122122212122211111111111111111111111111111", "positions_angstrom": [[3.743, 9.258, 7.191], [5.053, 4.129, 10.606], [0.996, 9.025, 6.349], [4.736, 1.56, 10.913], [5.669, 6.847, 7.357], [3.729, 0.395, 7.404], [1.188, 6.043, 6.03], [9.689, 3.949, 5.798], [0.192, 6.972, 12.22], [2.707, 7.755, 11.982], [7.03, 2.879, 11.832], [8.727, 0.938, 9.136], [1.291, 7.227, 9.859], [1.443, 3.899, 10.734], [6.398, 7.084, 8.782], [7.411, 5.01, 17.802], [10.601, 6.655, 14.692], [6.362, 4.336, 11.538], [0.284, 4.423, 9.737], [8.851, 9.887, 9.57], [7.377, 5.279, 15.11], [0.729, 2.913, 11.784], [3.985, 4.706, 6.151], [7.412, 0.169, 11.585], [10.468, 2.686, 13.183], [5.349, 4.508, 5.225], [6.988, 3.467, 7.059], [8.95, 1.894, 10.403], [3.601, 10.236, 12.257], [10.188, 5.199, 8.464], [9.614, 4.097, 7.426], [0.212, 0.884, 16.442], [8.946, 6.193, 8.748], [3.477, 3.138, 6.39], [2.052, 5.226, 11.445], [4.702, 2.614, 8.471], [5.822, 4.959, 14.603], [8.299, 9.391, 11.0], [4.276, 2.848, 10.012], [4.295, 1.884, 7.087], [4.422, 1.1, 12.432], [2.595, 9.152, 6.041], [4.532, 5.652, 7.401], [8.241, 4.316, 5.093], [0.747, 9.041, 7.96], [2.668, 3.098, 10.043], [1.567, 6.751, 11.392], [7.806, 7.884, 10.726], [10.008, 9.102, 15.03], [8.18, 1.117, 6.055], [0.695, 7.567, 5.682], [9.844, 1.242, 8.064], [0.072, 10.287, 5.861], [0.232, 5.026, 5.212], [1.689, 9.68, 10.502], [2.716, 5.594, 5.626], [6.854, 4.629, 5.908], [5.634, 1.477, 6.274], [7.288, 1.22, 8.466], [5.941, 4.873, 12.989], [9.772, 1.103, 6.413], [8.085, 1.676, 11.755], [5.046, 8.304, 6.854], [3.22, 8.6, 8.584], [7.328, 5.337, 10.693], [7.65, 6.601, 9.715], [6.85, 6.189, 6.417], [1.713, 8.659, 9.215], [0.929, 5.877, 7.641], [10.278, 2.436, 5.614], [2.31, 9.344, 11.987], [7.044, 1.832, 6.969], [10.156, 4.066, 13.946], [3.06, 2.855, 22.766], [4.514, 3.168, 17.228], [1.811, 6.347, 24.352], [5.914, 4.602, 24.776], [8.014, 8.96, 20.217], [0.164, 7.858, 17.113], [0.664, 4.598, 24.778], [1.812, 2.849, 24.352], [1.896, 1.545, 20.833], [8.309, 2.849, 22.766], [3.696, 2.392, 13.098], [4.668, 4.233, 21.042], [9.723, 8.097, 23.248], [7.061, 2.85, 24.353], [10.255, 2.618, 18.695], [6.713, 0.844, 18.131], [0.667, 8.098, 24.772], [4.474, 8.101, 23.248], [5.588, 9.851, 22.962], [5.908, 2.656, 18.698], [3.524, 7.204, 15.968], [7.134, 1.134, 20.297], [0.666, 1.1, 24.775], [8.308, 6.352, 22.766], [5.68, 9.867, 19.018], [1.708, 4.448, 20.139], [4.085, 8.39, 19.414], [3.107, 4.603, 24.724], [3.474, 5.21, 19.816], [0.337, 6.346, 22.962], [8.12, 2.182, 16.88], [4.276, 7.646, 17.603], [2.697, 7.027, 19.99], [9.773, 9.739, 20.153], [5.007, 8.412, 21.149], [0.339, 2.85, 22.962], [3.058, 9.849, 22.764], [5.814, 6.506, 19.558], [9.724, 4.598, 23.249], [3.334, 2.181, 18.742], [7.373, 4.354, 20.471], [1.324, 10.311, 15.144], [6.728, 10.183, 16.049], [8.358, 1.103, 24.724], [1.81, 9.848, 24.349], [6.491, 9.813, 20.965], [9.878, 1.092, 21.057], [4.662, 1.166, 21.052], [9.724, 1.1, 23.248], [5.916, 1.1, 24.778], [7.06, 6.35, 24.351], [0.349, 2.884, 20.612], [3.108, 8.1, 24.723], [0.36, 6.271, 20.321], [3.108, 1.101, 24.717], [2.891, 9.987, 19.356], [8.355, 4.601, 24.721], [4.474, 4.601, 23.249], [8.74, 0.336, 18.416], [8.359, 8.1, 24.724], [8.308, 9.851, 22.767], [6.168, 2.837, 20.802], [5.587, 2.85, 22.964], [3.058, 6.35, 22.766], [5.916, 8.102, 24.775], [10.442, 8.092, 21.082], [0.335, 9.849, 22.962], [4.972, 1.115, 16.799], [4.476, 1.1, 23.246], [7.062, 9.85, 24.353], [5.587, 6.352, 22.961], [0.569, 6.471, 18.361], [9.958, 4.716, 16.412], [9.54, 1.582, 17.516], [2.628, 2.664, 14.501], [9.8, 8.11, 13.485], [3.958, 4.866, 17.961], [8.231, 7.501, 13.623], [8.367, 5.512, 16.497], [5.161, 0.008, 15.281], [1.04, 1.794, 14.096], [2.759, 2.862, 16.154], [9.132, 1.786, 12.992], [4.503, 8.873, 15.114], [0.646, 5.131, 15.136], [5.562, 0.706, 13.587], [9.954, 4.593, 21.131], [2.051, 4.189, 14.11], [7.311, 5.74, 19.498], [10.631, 9.199, 18.437], [8.782, 6.506, 19.668], [1.87, 8.575, 16.105], [4.824, 6.154, 14.957], [8.723, 7.127, 16.708], [3.216, 1.062, 19.97], [5.339, 3.645, 15.419], [9.464, 9.343, 12.127], [3.184, 0.592, 15.013], [1.294, 9.518, 13.238], [1.986, 5.748, 16.022]]}, "run_times": ["melt and quench of 2 cells with the learned potential PET-MAD, 64 runs (173 atoms): 3,516 to 6,441 s each on 4 vCPUs (AMD EPYC).", "r²SCAN relaxation, 128 runs (173 atoms): 107 to 1,546 s each on 16 vCPUs (AMD EPYC, Intel Xeon).", "HSE06 single point, 4 runs (173 atoms): 647 to 3,188 s each on 16 vCPUs (AMD EPYC, Intel Xeon)."]}